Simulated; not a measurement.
{"formula": "La3CoPt", "space_group": "P2_1/c", "property": "Bader charges", "method": {"name": "r²SCAN, with Bader's analysis of the density", "program": "our DFT code", "known_error": "In our tests on over 100 crystals, our DFT code's and VASP's mean charges of an element differed by 0.01 e in the median, and by about 0.3 e at most, in perchlorates, where our DFT code's match a calculation with all the electrons."}, "notes": ["Sites are numbered by element in the order of the structure's list, and are given only where an element's atoms differ by 0.05 e or more.", "A Bader charge is not an oxidation state: in a salt it's usually smaller, and in an alloy it also counts how the atoms share the space.", "Our own script averages the atoms' charges, and gives any maximum of the density on a bond between two like atoms of a non-metal or metalloid to those atoms.", "Electrons between the atoms, as in an electride, count as an atom's unless the density has a maximum there.", "The values leave out spin–orbit coupling.", "The remaining notes are on the crystal's structure and ground state.", "r²SCAN puts the magnetic metals Cr, Fe and Co too low in energy beside many of their compounds, so one that has been made can seem unstable, most of all where that element is among its competing phases."], "values": {"mean_charges_e": {"La": 1.05, "Co": -1.14, "Pt": -2.01}, "charges_of_unlike_sites_e": {"La1": 1.1, "La2": 1.2, "La3": 0.84}, "mean_basin_volumes_Å3": {"La": 25.7, "Co": 20.3, "Pt": 34.1}}, "structure": {"cell": {"a": 7.361, "b": 7.195, "c": 11.28, "beta": 118.33}, "sites": [["La", "4e", 0.0906, 0.1844, 0.2437], ["La", "4e", 0.2981, 0.5269, 0.0763], ["La", "4e", 0.3281, 0.0151, 0.0544], ["Co", "4e", 0.0128, 0.1901, 0.9532], ["Pt", "4e", 0.322, 0.694, 0.8151]], "relaxed_in": "r²SCAN", "starting_structure": "a calculated one from the Alexandria database"}, "ground_state": {"method": "r²SCAN", "program": "our DFT code", "energy_above_hull_meV_per_atom": 95, "magnetic_order": "none"}, "run_times": {"this_property": ["Our DFT code, r²SCAN single point with Bader charges (20 atoms, 200 k-points): 73 s on 16 vCPUs (Intel Xeon)."]}}